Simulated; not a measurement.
{"material": "amorphous As₁₇Ge₁₁Si₁₀Se₆₂", "nominal_atomic_percent": {"As": 17.0, "Ge": 11.0, "Se": 62.0, "Si": 10.0}, "how_its_cells_were_made": "A learned potential (a NEP) cooled 6 melts of about 100 atoms (starting temperature 1200 K) at 0.7 K/ps, under 0.3 GPa, and another, PET-MAD, annealed them. VASP, in r²SCAN+rVV10 without spin, then relaxed each glass's atoms and volume at 0 K. The melts were cooled under a load, which was chosen to bring six trial glasses near their measured densities. So fast a quench leaves more disorder than a real glass has, and the composition may really crystallise or unmix.", "cell": "Number 2 of 6. One cell's values scatter about the glass's.", "atoms_in_the_cell": {"As": 18, "Ge": 11, "Se": 63, "Si": 10}, "structure": {"method": "A learned potential's quench, last relaxed in r²SCAN+rVV10 by our DFT code.", "cubic_cell_side_angstrom": 14.764, "positions_angstrom": {"As": [[8.16, 6.53, 4.95], [2.72, 2.73, 1.44], [7.11, 4.6, 3.88], [1.5, 14.71, 2.43], [2.73, 10.81, 10.14], [13.82, 6.05, 7.41], [12.39, 5.2, 4.52], [1.0, 0.18, 12.3], [8.17, 0.85, 14.72], [1.79, 7.58, 9.16], [4.66, 7.65, 10.81], [4.34, 5.89, 12.61], [8.42, 3.03, 13.62], [14.45, 13.98, 6.6], [5.89, 0.46, 7.21], [3.54, 11.02, 2.37], [9.04, 3.4, 10.43], [8.91, 4.11, 1.06]], "Ge": [[1.2, 11.62, 5.18], [9.52, 13.12, 5.83], [5.2, 3.92, 5.38], [8.94, 6.88, 8.46], [13.21, 5.78, 12.98], [4.06, 6.6, 3.6], [3.64, 2.46, 12.33], [3.7, 14.25, 10.15], [0.42, 11.65, 0.25], [6.23, 6.95, 6.38], [12.56, 4.64, 1.0]], "Se": [[5.4, 4.99, 7.48], [8.67, 5.82, 10.56], [14.03, 5.21, 2.74], [7.11, 8.36, 8.03], [14.68, 11.55, 12.7], [8.49, 13.58, 3.76], [13.35, 0.25, 12.03], [7.57, 2.25, 1.84], [5.03, 1.55, 5.25], [1.47, 6.17, 7.24], [13.98, 3.83, 14.04], [1.19, 9.28, 4.89], [4.72, 4.13, 10.99], [13.02, 7.3, 5.5], [4.75, 12.15, 9.75], [4.45, 0.22, 12.3], [14.46, 8.82, 9.13], [6.51, 5.94, 13.68], [3.21, 12.49, 4.23], [5.98, 6.01, 2.33], [7.71, 12.33, 14.74], [9.6, 14.57, 10.19], [10.95, 0.1, 6.58], [14.02, 12.79, 4.52], [11.52, 6.41, 14.55], [3.15, 4.57, 4.39], [1.37, 2.51, 11.7], [1.35, 14.04, 10.09], [10.97, 3.16, 1.91], [3.22, 9.24, 11.92], [10.43, 3.05, 12.37], [9.3, 5.33, 6.7], [10.84, 8.31, 8.19], [7.71, 2.03, 7.52], [11.7, 11.76, 8.72], [12.64, 5.68, 10.67], [2.72, 12.13, 0.41], [4.14, 1.27, 8.64], [11.87, 9.24, 11.7], [7.7, 9.96, 3.02], [3.1, 9.41, 8.21], [2.51, 7.37, 1.96], [1.08, 12.17, 7.46], [14.62, 9.71, 1.46], [0.85, 1.43, 0.6], [11.0, 12.35, 12.91], [0.08, 7.5, 12.71], [10.79, 2.95, 8.8], [13.66, 3.97, 6.18], [8.0, 12.55, 7.53], [10.55, 11.06, 5.24], [13.65, 13.42, 0.76], [4.51, 8.2, 5.3], [6.73, 8.69, 11.34], [5.52, 9.41, 0.14], [8.93, 8.75, 14.32], [3.78, 0.71, 2.2], [0.62, 1.59, 4.01], [10.89, 11.3, 1.65], [8.86, 10.86, 10.54], [4.31, 3.24, 14.45], [1.52, 0.68, 5.96], [10.37, 0.14, 0.68]], "Si": [[9.97, 12.73, 0.15], [13.11, 13.15, 13.3], [6.87, 8.16, 13.53], [9.36, 11.49, 3.34], [7.58, 10.16, 0.75], [9.64, 1.03, 8.24], [10.81, 9.91, 9.8], [9.59, 12.52, 9.18], [13.47, 7.81, 10.91], [1.75, 9.4, 2.69]]}}, "density": {"method": "The volume that VASP's r²SCAN+rVV10 gave after the learned potential's quench.", "known_error": "It was about 4% under the measured density in 32 chalcogenide glasses and films.", "g_per_cm3": 3.82}, "thermal_conductivity": {"method": "Calculated by the harmonic theory of Allen and Feldman, in r²SCAN+rVV10 without spin, by our plane-wave PAW DFT code. That relaxed the cell's atoms again at its volume, to 0.003 eV/Å, and found its force constants by perturbation theory, at 300 eV and Γ. They were interpolated to 4×4×4 wavevectors, with the long-ranged forces of the Born charges. A mode's diffusivity sums its couplings to the others by the heat flux, and we gave that sum's delta function a Gaussian's standard deviation of 0.43 meV, which is four spacings of the lower half of the modes. The modes have Bose–Einstein statistics, and the structure is frozen at every temperature. Anharmonicity, the long free paths of sound waves, any electrons' heat and a film's interfaces are left out.", "known_error": "It usually reads low, and it failed its check on changes. For about 35 chalcogenide glasses and films at room temperature, it gave a median of about 0.75 of the measured value, and 0.6 to 1.15 for eight in ten. Most bulk selenides read about 0.7, as did Ge₂Sb₂Te₅, the best-measured film, while one laboratory's films and two Te-rich glasses mostly read high. It followed the changes among bulk Ge–Ga–Se glasses, but among like tellurides it did worse than assuming none. Other temperatures are unchecked, and many such glasses soften or crystallise below 600 K.", "cautions": ["Some of these results are doubtful; see the notes after them."], "at_300_k_w_per_m_k": 0.138, "along_x_y_and_z_at_300_k_w_per_m_k": [0.0953, 0.157, 0.161], "by_temperature_w_per_m_k": {"100 K": 0.123, "150 K": 0.131, "200 K": 0.135, "250 K": 0.137, "300 K": 0.138, "400 K": 0.139, "500 K": 0.14, "600 K": 0.14}, "notes_on_the_results": {"cautions": ["In this cell, some interpolated modes away from Γ are imaginary, and are left out."]}}, "dielectric_response": {"method": "Perturbation theory in r²SCAN+rVV10 by our DFT code, on one shifted k-point, with the ions' part from the harmonic modes at Γ. One soft mode can dominate that part in a cell.", "known_error": "These weren't checked against measurements, and defect levels in a quenched cell's gap can inflate them. In 99 chalcogenide cells the electronic constant was a median 6% above that of a method in VASP, and the static one 9%.", "electronic_dielectric_constant": 5.69, "static_dielectric_constant": 7.24, "mean_born_charges_e": {"As": 1.26, "Ge": 2.26, "Se": -1.13, "Si": 2.4}}, "run_times": ["r²SCAN+rVV10 relaxation, perturbation theory with a field and Allen–Feldman sums in our DFT code (102 atoms): 1,099 s on 16 vCPUs (AMD EPYC)."]}